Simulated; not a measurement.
{"series": "dissociative adsorption, as the cover of the other sites changes (reaction: SiH₃Cl(g) → SiH₂Cl* + H*; crystal: Si; face: (001)-2×1 with rebonded SB steps; at the two atoms of the upper terrace's last dimer (bare Si and bare Si))", "what_changes": "the cover of the other sites", "about": "These values are gathered from the members' own records, and the series may have further members that aren't given here. A pair of members is compared in the methods that have both. The methods disagree on it if two put it in opposite orders, each by more than any stated margin, and it's otherwise too close to tell if one is within that margin. Signs are counted likewise. A percentage is null where the mean size is within the margin. Agreement between methods doesn't show that they're right.", "quantities": [{"quantity": "the barrier from the lowest earlier minimum on the surface to the saddle, in eV", "methods_and_checks": [{"for": ["H"], "about": "Plane-wave PAW DFT on slabs in the DFT code, with no zero-point terms. A learned potential proposed the structures, r²SCAN+rVV10 converged them, and any other method is a single point on those. This sort of step missed our check against measurements. Against 3 measured activation energies of hydrides' and HCl's sticking on Si(001) and Ge(001), with zero-point terms added and the lowest of our mechanisms for each, r²SCAN+rVV10 was off by 0.33 eV on average (98% of their mean size), and too low in each. On the same structures the error was 0.26 eV (77%) in HSE06-D3(BJ), 0.21 eV (62%) in rev-vdW-DF2, 0.19 eV (57%) in RPBE. An apparent activation energy of sticking is only a rough measure of the saddle's energy from the gas. RPBE has no dispersion term, so can put a state that dispersion binds, as it does a large adsorbed molecule, far too high. The methods' agreement is therefore also counted without it. A value “on a cluster” is a hybrid's on the slab, corrected to the named method on a cluster that is cut from it, and so isn't independent of that hybrid's."}, {"for": ["none"], "about": "Plane-wave PAW DFT on slabs in the DFT code, with no zero-point terms. A learned potential proposed the structures, r²SCAN+rVV10 converged them, and any other method is a single point on those. This sort of step missed our check against measurements. Against 3 measured activation energies of hydrides' and HCl's sticking on Si(001) and Ge(001), with zero-point terms added and the lowest of our mechanisms for each, r²SCAN+rVV10 was off by 0.33 eV on average (98% of their mean size), and too low in each. On the same structures the error was 0.26 eV (77%) in HSE06-D3(BJ), 0.21 eV (62%) in rev-vdW-DF2, 0.19 eV (57%) in RPBE. An apparent activation energy of sticking is only a rough measure of the saddle's energy from the gas. RPBE has no dispersion term, so can put a state that dispersion binds, as it does a large adsorbed molecule, far too high. The methods' agreement is therefore also counted without it."}], "members": [{"member": "H", "r²SCAN+rVV10": 0.02, "CCSD(T) on a cluster": 0.07, "HSE06-D3(BJ)": 0.0, "rev-vdW-DF2": 0.05, "RPBE": 0.03, "ωB97M-V on a cluster": 0.05}, {"member": "none", "note": "Its own record lists a doubt.", "r²SCAN+rVV10": 0.08, "HSE06-D3(BJ)": 0.09, "rev-vdW-DF2": 0.19, "RPBE": 0.0}], "agreement": {"margin": 0.03, "all methods but CCSD(T) on a cluster and RPBE and ωB97M-V on a cluster": {"on_each_member's_sign": {"agree": 1, "disagree": 0, "too_close_to_tell": 1}, "on_each_pair's_order": {"agree": 1, "disagree": 0}}, "all methods": {"on_each_member's_sign": {"agree": 0, "disagree": 0, "too_close_to_tell": 2}, "on_each_pair's_order": {"agree": 0, "disagree": 0, "too_close_to_tell": 1}}, "HSE06-D3(BJ) against r²SCAN+rVV10": {"on_each_member's_sign": {"agree": 1, "disagree": 0, "too_close_to_tell": 1}, "on_each_pair's_order": {"agree": 1, "disagree": 0}, "mean_difference": -0.005, "mean_absolute_difference_as_percent_of_the_mean_size": 30.0, "mean_absolute_difference_in_changes_between_members_as_percent_of_their_mean_size": 50.0}, "rev-vdW-DF2 against r²SCAN+rVV10": {"on_each_member's_sign": {"agree": 1, "disagree": 0, "too_close_to_tell": 1}, "on_each_pair's_order": {"agree": 1, "disagree": 0}, "mean_difference": 0.07, "mean_absolute_difference_as_percent_of_the_mean_size": 140.0, "mean_absolute_difference_in_changes_between_members_as_percent_of_their_mean_size": 133.3}, "RPBE against r²SCAN+rVV10": {"on_each_member's_sign": {"agree": 0, "disagree": 0, "too_close_to_tell": 2}, "on_each_pair's_order": {"agree": 0, "disagree": 0, "too_close_to_tell": 1}, "mean_difference": -0.035, "mean_absolute_difference_as_percent_of_the_mean_size": 90.0, "mean_absolute_difference_in_changes_between_members_as_percent_of_their_mean_size": 150.0}}}, {"quantity": "the largest rise on the whole way from the reactants to the products, any desorption included, in eV", "methods_and_checks": [{"for": ["H"], "about": "Plane-wave PAW DFT on slabs in the DFT code, with no zero-point terms. A learned potential proposed the structures, r²SCAN+rVV10 converged them, and any other method is a single point on those. This sort of step missed our check against measurements. Against 3 measured activation energies of hydrides' and HCl's sticking on Si(001) and Ge(001), with zero-point terms added and the lowest of our mechanisms for each, r²SCAN+rVV10 was off by 0.33 eV on average (98% of their mean size), and too low in each. On the same structures the error was 0.26 eV (77%) in HSE06-D3(BJ), 0.21 eV (62%) in rev-vdW-DF2, 0.19 eV (57%) in RPBE. An apparent activation energy of sticking is only a rough measure of the saddle's energy from the gas. RPBE has no dispersion term, so can put a state that dispersion binds, as it does a large adsorbed molecule, far too high. The methods' agreement is therefore also counted without it. A value “on a cluster” is a hybrid's on the slab, corrected to the named method on a cluster that is cut from it, and so isn't independent of that hybrid's."}, {"for": ["none"], "about": "Plane-wave PAW DFT on slabs in the DFT code, with no zero-point terms. A learned potential proposed the structures, r²SCAN+rVV10 converged them, and any other method is a single point on those. This sort of step missed our check against measurements. Against 3 measured activation energies of hydrides' and HCl's sticking on Si(001) and Ge(001), with zero-point terms added and the lowest of our mechanisms for each, r²SCAN+rVV10 was off by 0.33 eV on average (98% of their mean size), and too low in each. On the same structures the error was 0.26 eV (77%) in HSE06-D3(BJ), 0.21 eV (62%) in rev-vdW-DF2, 0.19 eV (57%) in RPBE. An apparent activation energy of sticking is only a rough measure of the saddle's energy from the gas. RPBE has no dispersion term, so can put a state that dispersion binds, as it does a large adsorbed molecule, far too high. The methods' agreement is therefore also counted without it."}], "members": [{"member": "H", "r²SCAN+rVV10": 0.02, "CCSD(T) on a cluster": 0.07, "HSE06-D3(BJ)": 0.0, "rev-vdW-DF2": 0.05, "RPBE": 0.08, "ωB97M-V on a cluster": 0.05}, {"member": "none", "note": "Its own record lists a doubt.", "r²SCAN+rVV10": 0.08, "HSE06-D3(BJ)": 0.09, "rev-vdW-DF2": 0.19, "RPBE": 0.13}], "agreement": {"margin": 0.03, "all methods but CCSD(T) on a cluster and RPBE and ωB97M-V on a cluster": {"on_each_member's_sign": {"agree": 1, "disagree": 0, "too_close_to_tell": 1}, "on_each_pair's_order": {"agree": 1, "disagree": 0}}, "all methods": {"on_each_member's_sign": {"agree": 1, "disagree": 0, "too_close_to_tell": 1}, "on_each_pair's_order": {"agree": 1, "disagree": 0}}, "HSE06-D3(BJ) against r²SCAN+rVV10": {"on_each_member's_sign": {"agree": 1, "disagree": 0, "too_close_to_tell": 1}, "on_each_pair's_order": {"agree": 1, "disagree": 0}, "mean_difference": -0.005, "mean_absolute_difference_as_percent_of_the_mean_size": 30.0, "mean_absolute_difference_in_changes_between_members_as_percent_of_their_mean_size": 50.0}, "rev-vdW-DF2 against r²SCAN+rVV10": {"on_each_member's_sign": {"agree": 1, "disagree": 0, "too_close_to_tell": 1}, "on_each_pair's_order": {"agree": 1, "disagree": 0}, "mean_difference": 0.07, "mean_absolute_difference_as_percent_of_the_mean_size": 140.0, "mean_absolute_difference_in_changes_between_members_as_percent_of_their_mean_size": 133.3}, "RPBE against r²SCAN+rVV10": {"on_each_member's_sign": {"agree": 1, "disagree": 0, "too_close_to_tell": 1}, "on_each_pair's_order": {"agree": 1, "disagree": 0}, "mean_difference": 0.055, "mean_absolute_difference_as_percent_of_the_mean_size": 110.0, "mean_absolute_difference_in_changes_between_members_as_percent_of_their_mean_size": 16.7}}}, {"quantity": "the saddle's energy from the gas, in eV", "methods_and_checks": [{"for": ["H"], "about": "Plane-wave PAW DFT on slabs in the DFT code, with no zero-point terms. A learned potential proposed the structures, r²SCAN+rVV10 converged them, and any other method is a single point on those. This sort of step missed our check against measurements. Against 3 measured activation energies of hydrides' and HCl's sticking on Si(001) and Ge(001), with zero-point terms added and the lowest of our mechanisms for each, r²SCAN+rVV10 was off by 0.33 eV on average (98% of their mean size), and too low in each. On the same structures the error was 0.26 eV (77%) in HSE06-D3(BJ), 0.21 eV (62%) in rev-vdW-DF2, 0.19 eV (57%) in RPBE. An apparent activation energy of sticking is only a rough measure of the saddle's energy from the gas. RPBE has no dispersion term, so can put a state that dispersion binds, as it does a large adsorbed molecule, far too high. The methods' agreement is therefore also counted without it. A value “on a cluster” is a hybrid's on the slab, corrected to the named method on a cluster that is cut from it, and so isn't independent of that hybrid's."}, {"for": ["none"], "about": "Plane-wave PAW DFT on slabs in the DFT code, with no zero-point terms. A learned potential proposed the structures, r²SCAN+rVV10 converged them, and any other method is a single point on those. This sort of step missed our check against measurements. Against 3 measured activation energies of hydrides' and HCl's sticking on Si(001) and Ge(001), with zero-point terms added and the lowest of our mechanisms for each, r²SCAN+rVV10 was off by 0.33 eV on average (98% of their mean size), and too low in each. On the same structures the error was 0.26 eV (77%) in HSE06-D3(BJ), 0.21 eV (62%) in rev-vdW-DF2, 0.19 eV (57%) in RPBE. An apparent activation energy of sticking is only a rough measure of the saddle's energy from the gas. RPBE has no dispersion term, so can put a state that dispersion binds, as it does a large adsorbed molecule, far too high. The methods' agreement is therefore also counted without it."}], "members": [{"member": "H", "r²SCAN+rVV10": -0.28, "CCSD(T) on a cluster": -0.07, "HSE06-D3(BJ)": -0.41, "rev-vdW-DF2": -0.24, "RPBE": 0.08, "ωB97M-V on a cluster": -0.29}, {"member": "none", "note": "Its own record lists a doubt.", "r²SCAN+rVV10": -0.28, "HSE06-D3(BJ)": -0.43, "rev-vdW-DF2": -0.19, "RPBE": 0.13}], "agreement": {"margin": 0.03, "all methods but CCSD(T) on a cluster and RPBE and ωB97M-V on a cluster": {"on_each_member's_sign": {"agree": 2, "disagree": 0}, "on_each_pair's_order": {"agree": 0, "disagree": 0, "too_close_to_tell": 1}}, "all methods": {"on_each_member's_sign": {"agree": 0, "disagree": 2}, "on_each_pair's_order": {"agree": 0, "disagree": 0, "too_close_to_tell": 1}}, "HSE06-D3(BJ) against r²SCAN+rVV10": {"on_each_member's_sign": {"agree": 2, "disagree": 0}, "on_each_pair's_order": {"agree": 0, "disagree": 0, "too_close_to_tell": 1}, "mean_difference": -0.14, "mean_absolute_difference_as_percent_of_the_mean_size": 50.0, "mean_absolute_difference_in_changes_between_members_as_percent_of_their_mean_size": null}, "rev-vdW-DF2 against r²SCAN+rVV10": {"on_each_member's_sign": {"agree": 2, "disagree": 0}, "on_each_pair's_order": {"agree": 0, "disagree": 0, "too_close_to_tell": 1}, "mean_difference": 0.065, "mean_absolute_difference_as_percent_of_the_mean_size": 23.2, "mean_absolute_difference_in_changes_between_members_as_percent_of_their_mean_size": null}, "RPBE against r²SCAN+rVV10": {"on_each_member's_sign": {"agree": 0, "disagree": 2}, "on_each_pair's_order": {"agree": 0, "disagree": 0, "too_close_to_tell": 1}, "mean_difference": 0.385, "mean_absolute_difference_as_percent_of_the_mean_size": 137.5, "mean_absolute_difference_in_changes_between_members_as_percent_of_their_mean_size": null}}}, {"quantity": "the adsorption energy, in eV", "methods_and_checks": [{"for": ["H"], "about": "Plane-wave PAW DFT on slabs in the DFT code, with no zero-point terms. A learned potential proposed the structures, r²SCAN+rVV10 converged them, and any other method is a single point on those. This sort of step missed our check against measurements. Against 3 measured activation energies of hydrides' and HCl's sticking on Si(001) and Ge(001), with zero-point terms added and the lowest of our mechanisms for each, r²SCAN+rVV10 was off by 0.33 eV on average (98% of their mean size), and too low in each. On the same structures the error was 0.26 eV (77%) in HSE06-D3(BJ), 0.21 eV (62%) in rev-vdW-DF2, 0.19 eV (57%) in RPBE. An apparent activation energy of sticking is only a rough measure of the saddle's energy from the gas. RPBE has no dispersion term, so can put a state that dispersion binds, as it does a large adsorbed molecule, far too high. The methods' agreement is therefore also counted without it. A value “on a cluster” is a hybrid's on the slab, corrected to the named method on a cluster that is cut from it, and so isn't independent of that hybrid's."}, {"for": ["none"], "about": "Plane-wave PAW DFT on slabs in the DFT code, with no zero-point terms. A learned potential proposed the structures, r²SCAN+rVV10 converged them, and any other method is a single point on those. This sort of step missed our check against measurements. Against 3 measured activation energies of hydrides' and HCl's sticking on Si(001) and Ge(001), with zero-point terms added and the lowest of our mechanisms for each, r²SCAN+rVV10 was off by 0.33 eV on average (98% of their mean size), and too low in each. On the same structures the error was 0.26 eV (77%) in HSE06-D3(BJ), 0.21 eV (62%) in rev-vdW-DF2, 0.19 eV (57%) in RPBE. An apparent activation energy of sticking is only a rough measure of the saddle's energy from the gas. RPBE has no dispersion term, so can put a state that dispersion binds, as it does a large adsorbed molecule, far too high. The methods' agreement is therefore also counted without it."}], "members": [{"member": "H", "r²SCAN+rVV10": -0.29, "CCSD(T) on a cluster": -0.14, "HSE06-D3(BJ)": -0.41, "rev-vdW-DF2": -0.29, "RPBE": 0.04, "ωB97M-V on a cluster": -0.34}, {"member": "none", "note": "Its own record lists a doubt.", "r²SCAN+rVV10": -0.36, "HSE06-D3(BJ)": -0.52, "rev-vdW-DF2": -0.38, "RPBE": 0.13}], "agreement": {"margin": 0.03, "all methods but CCSD(T) on a cluster and RPBE and ωB97M-V on a cluster": {"on_each_member's_sign": {"agree": 2, "disagree": 0}, "on_each_pair's_order": {"agree": 1, "disagree": 0}}, "all methods": {"on_each_member's_sign": {"agree": 0, "disagree": 2}, "on_each_pair's_order": {"agree": 0, "disagree": 1}}, "HSE06-D3(BJ) against r²SCAN+rVV10": {"on_each_member's_sign": {"agree": 2, "disagree": 0}, "on_each_pair's_order": {"agree": 1, "disagree": 0}, "mean_difference": -0.14, "mean_absolute_difference_as_percent_of_the_mean_size": 43.1, "mean_absolute_difference_in_changes_between_members_as_percent_of_their_mean_size": 57.1}, "rev-vdW-DF2 against r²SCAN+rVV10": {"on_each_member's_sign": {"agree": 2, "disagree": 0}, "on_each_pair's_order": {"agree": 1, "disagree": 0}, "mean_difference": -0.01, "mean_absolute_difference_as_percent_of_the_mean_size": 3.1, "mean_absolute_difference_in_changes_between_members_as_percent_of_their_mean_size": 28.6}, "RPBE against r²SCAN+rVV10": {"on_each_member's_sign": {"agree": 0, "disagree": 2}, "on_each_pair's_order": {"agree": 0, "disagree": 1}, "mean_difference": 0.41, "mean_absolute_difference_as_percent_of_the_mean_size": 126.2, "mean_absolute_difference_in_changes_between_members_as_percent_of_their_mean_size": 228.6}}}, {"quantity": "the reaction energy, in eV", "methods_and_checks": [{"for": ["H"], "about": "Plane-wave PAW DFT on slabs in the DFT code, with no zero-point terms. A learned potential proposed the structures, r²SCAN+rVV10 converged them, and any other method is a single point on those. This sort of step missed our check against measurements. Against 3 measured activation energies of hydrides' and HCl's sticking on Si(001) and Ge(001), with zero-point terms added and the lowest of our mechanisms for each, r²SCAN+rVV10 was off by 0.33 eV on average (98% of their mean size), and too low in each. On the same structures the error was 0.26 eV (77%) in HSE06-D3(BJ), 0.21 eV (62%) in rev-vdW-DF2, 0.19 eV (57%) in RPBE. An apparent activation energy of sticking is only a rough measure of the saddle's energy from the gas. RPBE has no dispersion term, so can put a state that dispersion binds, as it does a large adsorbed molecule, far too high. The methods' agreement is therefore also counted without it. A value “on a cluster” is a hybrid's on the slab, corrected to the named method on a cluster that is cut from it, and so isn't independent of that hybrid's."}, {"for": ["none"], "about": "Plane-wave PAW DFT on slabs in the DFT code, with no zero-point terms. A learned potential proposed the structures, r²SCAN+rVV10 converged them, and any other method is a single point on those. This sort of step missed our check against measurements. Against 3 measured activation energies of hydrides' and HCl's sticking on Si(001) and Ge(001), with zero-point terms added and the lowest of our mechanisms for each, r²SCAN+rVV10 was off by 0.33 eV on average (98% of their mean size), and too low in each. On the same structures the error was 0.26 eV (77%) in HSE06-D3(BJ), 0.21 eV (62%) in rev-vdW-DF2, 0.19 eV (57%) in RPBE. An apparent activation energy of sticking is only a rough measure of the saddle's energy from the gas. RPBE has no dispersion term, so can put a state that dispersion binds, as it does a large adsorbed molecule, far too high. The methods' agreement is therefore also counted without it."}], "members": [{"member": "H", "r²SCAN+rVV10": -2.32, "CCSD(T) on a cluster": -2.25, "HSE06-D3(BJ)": -2.42, "rev-vdW-DF2": -2.14, "RPBE": -1.76, "ωB97M-V on a cluster": -2.41}, {"member": "none", "note": "Its own record lists a doubt.", "r²SCAN+rVV10": -2.18, "HSE06-D3(BJ)": -2.31, "rev-vdW-DF2": -1.97, "RPBE": -1.6}], "agreement": {"margin": 0.03, "all methods but CCSD(T) on a cluster and RPBE and ωB97M-V on a cluster": {"on_each_member's_sign": {"agree": 2, "disagree": 0}, "on_each_pair's_order": {"agree": 1, "disagree": 0}}, "all methods": {"on_each_member's_sign": {"agree": 2, "disagree": 0}, "on_each_pair's_order": {"agree": 1, "disagree": 0}}, "HSE06-D3(BJ) against r²SCAN+rVV10": {"on_each_member's_sign": {"agree": 2, "disagree": 0}, "on_each_pair's_order": {"agree": 1, "disagree": 0}, "mean_difference": -0.115, "mean_absolute_difference_as_percent_of_the_mean_size": 5.1, "mean_absolute_difference_in_changes_between_members_as_percent_of_their_mean_size": 21.4}, "rev-vdW-DF2 against r²SCAN+rVV10": {"on_each_member's_sign": {"agree": 2, "disagree": 0}, "on_each_pair's_order": {"agree": 1, "disagree": 0}, "mean_difference": 0.195, "mean_absolute_difference_as_percent_of_the_mean_size": 8.7, "mean_absolute_difference_in_changes_between_members_as_percent_of_their_mean_size": 21.4}, "RPBE against r²SCAN+rVV10": {"on_each_member's_sign": {"agree": 2, "disagree": 0}, "on_each_pair's_order": {"agree": 1, "disagree": 0}, "mean_difference": 0.57, "mean_absolute_difference_as_percent_of_the_mean_size": 25.3, "mean_absolute_difference_in_changes_between_members_as_percent_of_their_mean_size": 14.3}}}]}